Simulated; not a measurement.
{"formula": "Cs2PuI2Br4", "space_group": "C2/m", "property": "relaxed structure and formation energy", "method": {"name": "r²SCAN+U (U = 1 eV on Pu)", "program": "dft", "known_error": "On 18 oxides and halides of Np and Pu in our tests, each left out of the fit of its elements' energies, it missed measured formation enthalpies by 0.04 eV per atom on average, but, partly against estimated enthalpies, it put some halides 0.05 to 0.27 too low."}, "notes": ["A learned potential took the relaxation's first steps, and DFT finished it. No distortion of lower symmetry was looked for, except any that an order of spins or orbitals brings, so the crystal may be unstable against one.", "The values with spin–orbit coupling rest on a further run, with no atom moved and the spins started along c. All the others leave it out.", "The hull is built from a list of measured and predicted phases of these elements, in the same method. Most of those were relaxed by a learned potential and then loosely by DFT, which in a few left the potential's cell as it was.", "The energies of the metals with a U, and of O₂, F₂ and Cl₂, each have a shift that is fitted to measured formation enthalpies.", "The density takes Pu's mass number as 244.", "The formation energy is relative to bcc Cs, Pu's fitted energy, solid I₂ and solid Br₂.", "Our list of phases has no other structure of this formula, so none was compared.", "The moments on plutonium are the spins alone, without the orbital moment, which opposes the spin and is usually as large or larger. The real moments on plutonium, and their order, may be quite different, or they may vanish.", "Plutonium has no stable isotope, so this crystal is radioactive.", "Its gap is called direct or indirect in the zone of the magnetic cell, which is twice as large as the crystal's primitive cell and folds its bands.", "The formation energy isn't corrected for spin–orbit coupling.", "In our tests on NpO₂ and PuO₂, the gap in r²SCAN+U was 0.9 to 1.4 eV too narrow (against the measured gaps in McCleskey et al., J. Appl. Phys. 113, 013515, 2013).", "r²SCAN+U can choose the wrong magnetic order, or give one to a crystal that really has none."], "caution": "Some of these results are doubtful; see the notes after them.", "structure": {"cell": {"a": 13.942, "b": 8.097, "c": 8.16, "beta": 124.23}, "sites": [["Cs", "4i", 0.2456, 0, 0.732], ["Pu", "2a", 0, 0, 0], ["I", "4i", 0.2606, 0, 0.2395], ["Br", "8j", 0.0128, 0.2377, 0.2542]], "relaxed_in": "r²SCAN+U (U = 1 eV on Pu)", "before_relaxation": {"source": "a calculated one from the Alexandria database", "space_group": "I4/mmm", "cell": {"a": 8.262, "c": 11.613}, "sites": [["Cs", "4d", 0, 0.5, 0.25], ["Pu", "2a", 0, 0, 0], ["I", "4e", 0, 0, 0.2592], ["Br", "8h", 0.2364, 0.2364, 0]]}}, "values": {"formation_energy_eV_per_atom": -1.754, "energy_above_hull_meV_per_atom": 31, "band_gap_eV": 1.03, "gap_is_direct": false, "least_direct_gap_eV": 1.12, "density_g_per_cm3": 4.72, "volume_Å3_per_atom": 42.31, "magnetic_order": "antiferromagnetic", "kind_of_order_is_decided_in_this_method": true, "net_moment_μB_per_formula_unit": 0.0, "band_gap_with_spin_orbit_eV": 0.97, "dimensions_of_bonding": 3, "is_polar": false, "nearest_neighbours_Å": {"Pu–Br": 2.76, "Pu–I": 3.0, "Cs–Br": 3.9}, "neighbours": {"Cs": "8 Br at 3.90 to 4.32 Å and 4 I (1 at 4.03, 2 at 4.06 and 1 at 4.14 Å) [CsBr₈I₄ cuboctahedron]", "Pu": "4 Br at 2.76 Å and 2 I at 3.00 Å [PuBr₄I₂ octahedron]", "I": "1 Pu at 3.00 Å and 4 Cs (1 at 4.03, 2 at 4.06 and 1 at 4.14 Å)", "Br": "1 Pu at 2.76 Å and 4 Cs at 3.90 to 4.32 Å"}, "lowest_mixture_of_other_formulas": [{"formula": "Cs3PuBr6", "space_group": "P2_1/c", "share_of_atoms": 0.378, "formation_energy_eV_per_atom": -2.081, "structure_is_by_analogy": true}, {"formula": "CsPu2Br7", "space_group": "Pnma", "share_of_atoms": 0.311, "formation_energy_eV_per_atom": -2.049, "structure_is_by_analogy": true}, {"formula": "CsI3", "space_group": "Pnma", "share_of_atoms": 0.222, "formation_energy_eV_per_atom": -0.958, "structure_is_from": "the Materials Project"}, {"formula": "Cs2PuI5", "space_group": "Pnma", "share_of_atoms": 0.089, "formation_energy_eV_per_atom": -1.673, "structure_is_from": "Alexandria"}], "energy_above_that_mixture_meV_per_atom": 31}, "notes_on_the_results": {"notes": ["The crystal's relaxation began in space group I4/mmm with 9 atoms in the primitive cell, and didn't keep that symmetry.", "Occupations of the f shells' natural orbitals, out of 1 for each spin, with U = 1 eV on Pu: Pu, majority 0.99 × 4, 0.28, 0.23, 0.11 and minority 0.11, 0.10, 0.09, 0.03 × 3, 0.00. These 5f orbitals are found without spin–orbit coupling, which would mix them, so the real states are combinations of them.", "The electrons with a U may settle in several states, and this is the lowest that a search found in this cell. The orbitals with a U have less symmetry than the starting structure, and the atoms were free to follow. An order of f orbitals can distort a crystal far more here than it really does."]}, "run_times": {"relaxation_and_ground_state": ["The learned potential PET-OMat, first guess at the structure, which DFT may not use (9 atoms): 11 s on 4 vCPUs (AMD EPYC).", "r²SCAN+U single point, 14 runs (spin-polarised): from 21 s (18 atoms, 9 k-points, light settings) to 98 s (18 atoms, 15 k-points, light settings) on 4 vCPUs (Intel Xeon), summing to 11 min.", "r²SCAN+U single point (18 atoms, 18 k-points, spin-polarised, light settings): 38 s on 16 vCPUs (Intel Xeon).", "r²SCAN+U search for the lowest filling of the orbitals, 3 runs (spin-polarised, light settings): from 28 s (18 atoms, 4 k-points) to 2.9 min (9 atoms, 2×2×2 k-mesh) on 4 vCPUs (Intel Xeon), summing to 4.2 min.", "r²SCAN+U relaxation (9 atoms, 3×3×3 k-mesh, spin-polarised, 18 steps): 13 min on 4 vCPUs (Intel Xeon).", "r²SCAN+U relaxation, 4 runs (spin-polarised): from 77 s (9 atoms, 120 k-points, 2 steps) to 94 s (9 atoms, 3×3×3 k-mesh, 13 steps) on 16 vCPUs, summing to 5.8 min.", "r²SCAN+U single point with band energies, 3 runs (18 atoms, spin-polarised): from 28 s (15 k-points, bands at 9 k-points) to 54 s (60 k-points, bands at 47 k-points) on 16 vCPUs (AMD EPYC), summing to 2.2 min.", "r²SCAN+U+SOC single point with band energies (18 atoms, 15 k-points, bands at 9 k-points): 3.6 min on 16 vCPUs (AMD EPYC).", "Together these used 5.1 vCPU-hours."]}}